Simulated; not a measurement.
{"formula": "AgTaO3", "space_group": "R3c", "property": "a calculation that gave no result", "of": "relaxed structure and ground state", "method": {"name": "HSE06", "program": "VASP 6.6.1", "in_general": "The crystal is relaxed with density functional theory in VASP, a plane-wave PAW code, using HSE06, a hybrid functional with a quarter of exact exchange at short range, with spin. DFT starts from a learned potential's guess (PET-MAD or PET-OMat) where that lies near the starting structure, and from the starting structure too where the guess goes far. A few collinear magnetic orders are tried wherever a moment survives, and the relaxation keeps the starting symmetry unless such an order lowers it. All this is at 0 K, for perfectly ordered crystals, without zero-point energy, spin–orbit coupling, a Hubbard U or long-range dispersion forces. VASP gives the energies, forces and stresses, and our own optimiser moves the atoms and the cell, with the stress corrected for the finite cutoff."}, "notes": ["Its times may leave out other runs that it had begun."], "structure": {"relaxed_in": null, "starting_structure": "a measured one from the Crystallography Open Database", "before_relaxation": {"space_group": "R3c", "cell": {"a": 5.528, "c": 13.716}, "sites": [["Ag", "6a", 0, 0, 0], ["Ta", "6a", 0, 0, 0.2492], ["O", "18b", 0.0097, 0.4499, 0.4982]]}}, "notes_on_the_results": {"notes": ["The electrons did not reach self-consistency."]}, "run_times": {"this_calculation": ["VASP, r²SCAN single point (10 atoms, 50 k-points, spin-polarised, light settings): 82 s on 4 vCPUs (Intel Xeon).", "The learned potential PET-OMat, finite-difference Hessian to precondition DFT's relaxation, 3 runs (10 atoms): 10 to 11 s each on 4 vCPUs (AMD EPYC), summing to 32 s.", "VASP, r²SCAN relaxation (10 atoms, 50 k-points, 7 steps): 8.8 min on 4 vCPUs (Intel Xeon).", "VASP, r²SCAN relaxation (10 atoms, 196 k-points, 1 step): 51 s on 16 vCPUs (AMD EPYC).", "VASP, HSE06 relaxation, with its SCF unconverged (10 atoms, 3×3×3 k-mesh): 2.4 h on 16 vCPUs (AMD EPYC).", "VASP, check of an input that wasn't run, unfinished: 2 s on 16 vCPUs (Intel Xeon).", "Together these used 39 vCPU-hours."]}}